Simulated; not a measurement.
{"formula": "Ta3W2Cr", "space_group": "Cmmm", "property": "magnetic ground state among collinear orders", "method": {"name": "r²SCAN", "program": "dft", "known_error": "On metals of V to Ni other than oxides and halides in our tests, it told rightly whether a magnet has a net moment or is an antiferromagnet in 82 of 96, made strong magnets' net moments 14% too large on average, and gave moments to 13 of 22 that have no magnetic order. Its competing phases and elements may have used any of our builds. Put on one zero, their energies agreed within 0.13 meV per atom in nine of ten, but about one magnetic run in fifty ended in another state."}, "notes": ["The moments are spins alone, and a site's is that within a sphere whose radius is about 0.4 of its atom's shortest bond.", "A label such as Ta2 counts that element's sites, in the structure's order.", "The values with spin–orbit coupling rest on a further run, with no atom moved and the spins started along c. All the others leave it out.", "r²SCAN puts the magnetic metals Cr, Fe and Co too low in energy beside many of their compounds, so one that has been made can seem unstable, most of all where that element is among its competing phases.", "Plain r²SCAN's moments in the antiferromagnetic metals that we tested were about right where the measured ones are large, but 1 to 2 μB too high where those are about 2 μB or less. Plain r²SCAN also gives moments, small or large, to many metals that have no magnetic order."], "caution": "Some of these results are doubtful; see the notes after them.", "values": {"magnetic_order": "antiferromagnetic", "kind_of_order_is_decided_in_this_method": true, "net_moment_μB_per_formula_unit": 0.0, "site_moments_μB": {"Ta2": [0.15, -0.15], "Cr": [1.46, -1.46]}, "with_spin_orbit": {"sizes_of_spin_moments_μB": {"Ta": {"from": 0.0, "to": 0.15}, "Cr": 1.5}}, "without_it_on_the_same_k_points": {"sizes_of_spin_moments_μB": {"Ta": {"from": 0.0, "to": 0.15}, "Cr": 1.48}}, "list_of_orders": [{"order": "the ground state's order (spins opposed in none of the Cr–Cr pairs at 3.15 Å, all at 4.57 Å and all at 6.39 Å)", "energy_meV_per_magnetic_atom": -3.6}, {"order": "spins opposed in none of the Cr–Cr pairs at 3.15 Å, all at 4.57 Å and none at 6.39 Å", "energy_meV_per_magnetic_atom": -2.5}, {"order": "spins opposed in 1/4 of the Cr–Cr pairs at 3.15 Å, half at 4.57 Å and none at 6.39 Å", "energy_meV_per_magnetic_atom": -1.6}, {"order": "spins opposed in none of the Cr–Cr pairs at 3.15 Å, none at 4.57 Å and all at 6.39 Å", "energy_meV_per_magnetic_atom": -0.2}, {"order": "parallel spins", "energy_meV_per_magnetic_atom": 0}, {"order": "spins opposed in all of the Cr–Cr pairs at 3.15 Å, none at 4.57 Å and all at 6.39 Å (1.0 μB on Cr)", "energy_meV_per_magnetic_atom": 37}]}, "structure": {"cell": {"a": 4.516, "b": 13.576, "c": 6.377}, "sites": [["Ta", "4k", 0, 0, 0.2523], ["Ta", "8n", 0, 0.332, 0.2539], ["W", "2b", 0.5, 0, 0], ["W", "2c", 0.5, 0, 0.5], ["W", "4i", 0, 0.1669, 0], ["Cr", "4j", 0, 0.1699, 0.5]], "relaxed_in": "r²SCAN", "starting_structure": "a calculated one from the Alexandria database"}, "ground_state": {"method": "r²SCAN", "program": "dft", "energy_above_hull_meV_per_atom": 62}, "notes_on_the_results": {"notes": ["By their coarse meshes of k-points, the list's energies can be several meV off.", "Spins are parallel out to 4.52 Å, and opposed in all of the Cr–Cr pairs at 4.61 Å and in all at 6.38 Å.", "This is the lowest state found from 19 collinear starts. The list's distances and energies, per Cr, are from rougher runs with fewer k-points, on the structure relaxed from parallel spins. With the two compared states relaxed and with the full k-points, this state lies 9.0 meV per Cr below parallel spins. The list leaves out further states, from +15.9 up."]}}